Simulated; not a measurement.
{"formula": "Bi6CrO12", "space_group": "R-3", "property": "effective masses", "method": {"name": "r²SCAN without spin–orbit coupling or phonons, as the bare bands' conductivity masses, averaged over each edge's carriers at 300 K", "program": "The DFT code and BoltzTraP2 26.3.1", "known_error": "We have no test on the edges of a gap that may lie between d levels, whose masses depend strongly on the functional."}, "notes": ["A carrier's mass is the harmonic mean over directions.", "The distance to the next band is the least at one k-point, among the states within 0.1 eV of the edge.", "Spin–orbit coupling on its heavy atoms can change the masses markedly.", "Coordinates of k are in the reciprocal axes of the conventional cell."], "caution": "Some of these results are doubtful; see the notes after them.", "structure": {"cell": {"a": 10.224, "c": 9.238}, "sites": [["Bi", "18f", 0.05, 0.244, 0.6621], ["Cr", "3a", 0, 0, 0], ["O", "18f", 0.0412, 0.2043, 0.3882], ["O", "18f", 0.0413, 0.1669, 0.8878]], "relaxed_in": "r²SCAN", "starting_structure": "a calculated one from the Alexandria database"}, "values": {"electron_mass_mₑ": 1.5, "electron_masses_by_direction_mₑ": {"in the ab plane": 1.7, "along c": 1.2}, "electron_density_of_states_mass_mₑ": 3.5, "effective_density_of_conduction_states_at_300_K_per_cm3": 1.6e+20, "conduction_bottom_at": "zone-boundary point k = (0.5, 0, 0.5)", "distance_to_the_next_conduction_band_eV": 0.07, "hole_mass_mₑ": 1.0, "hole_masses_by_direction_mₑ": {"in the ab plane": 0.74, "along c": 4.0}, "hole_density_of_states_mass_mₑ": 2.2, "effective_density_of_valence_states_at_300_K_per_cm3": 8.2e+19, "valence_top_at": "zone-boundary point k = (0, 1, 0.5)", "distance_to_the_next_valence_band_eV": 0.0}, "ground_state": {"method": "r²SCAN", "program": "dft", "energy_above_hull_meV_per_atom": 141, "magnetic_order": "none"}, "notes_on_the_results": {"notes": ["Two bands meet at the valence top, to within 5 meV.", "The gap of these bands, 0.53 eV, is well under HSE06's with spin–orbit coupling, 1.00, but HSE06 can overstate the gaps of such compounds, so either may be the nearer.", "The remaining notes are on the crystal's structure and ground state.", "At its size, the gap in r²SCAN is typically 20 to 40% too narrow, by our tests, and can be under half the real one."]}, "run_times": {"this_property": ["r²SCAN single point with band energies, 6 runs (19 atoms, 100 k-points): from 9 s (bands at 34 k-points) to 31 s (bands at 320 k-points) on 16 vCPUs (AMD EPYC), summing to 2.1 min.", "BoltzTraP2, band interpolation and Boltzmann transport (19 atoms, 5 bands, 580 irreducible k-points): 18 s on 4 vCPUs (AMD EPYC).", "Together these used 35 vCPU-minutes."]}}